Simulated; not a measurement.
{"formula": "Sr3ScP3", "space_group": "P2_1/c", "property": "point defect", "of": {"defect": "P vacancy", "site": ["P", "4e", 0.3805, 0.0766, 0.6636]}, "method": {"name": "HSE06 supercell at one k-point, with the atoms held where r²SCAN+rVV10 left them after a search in PBEsol, and corrected for its size", "program": "VASP 6.6.1, with our DFT code for the band gap and the permittivities, and pydefect 0.10.1 for the correction", "known_error": "Seven anion vacancies' levels were 0.5 eV from measured ones on average."}, "notes": ["Charges from +3 to −1 were calculated, in a supercell of 56 atoms whose images lie 11.6 Å apart. There, at one mean-value k-point, away from Γ, VASP relaxed 14 defect structures with PBEsol, and then, with r²SCAN+rVV10, the best at each charge that the defect held. A relaxation stops, often at its first step in the second functional, once it is predicted to gain under 4 meV more in the first or 8 meV in the second, and that gain is counted. One that runs out of steps may have up to 50 meV left. The size correction (after Kumagai and Oba) uses a static permittivity of 13.9 to 14.9 by axis. Of three sites it is on the one that is lowest at a charge of +3, by 0.44 and 0.54 eV in PBEsol. Its other charges were started only there, and on another site its levels may differ.", "The remaining notes are on the crystal's structure and ground state.", "The gap in r²SCAN+rVV10 is typically 20 to 30% too narrow, by our tests."], "caution": "Some of these results are doubtful; see the notes after them.", "structure": {"cell": {"a": 8.717, "b": 7.664, "c": 12.157, "beta": 96.72}, "sites": [["Sr", "4e", 0.0901, 0.1666, 0.1269], ["Sr", "4e", 0.3125, 0.7356, 0.79], ["Sr", "4e", 0.4008, 0.2336, 0.9201], ["Sc", "4e", 0.1716, 0.5882, 0.0486], ["P", "4e", 0.0842, 0.0584, 0.3644], ["P", "4e", 0.2584, 0.6068, 0.5131], ["P", "4e", 0.3805, 0.0766, 0.6636]], "relaxed_in": "r²SCAN+rVV10", "starting_structure": "a calculated one from the Alexandria database"}, "values": {"host_band_gap_eV": 2.35, "stable_charges": [3, 2, 1, 0], "transition_levels": [{"charges": "+3/+2", "above_valence_band_eV": 0.17, "below_conduction_band_eV": 2.18}, {"charges": "+2/+1", "above_valence_band_eV": 1.1, "below_conduction_band_eV": 1.25}, {"charges": "+1/0", "above_valence_band_eV": 2.12, "below_conduction_band_eV": 0.23}]}, "ground_state": {"method": "r²SCAN+rVV10", "program": "our DFT code", "energy_above_hull_meV_per_atom": 33, "magnetic_order": "none"}, "notes_on_the_results": {"notes": ["VASP then ran HSE06 on four of the defect's structures and on the perfect cell, with the atoms held. Those are the states that were stable in r²SCAN or might become so, and the hybrid hasn't tested any other charge. The valence-band top is the perfect cell's highest level, moved by r²SCAN's step from its k-point to the true top, and the gap of 2.3 eV is HSE06's by our DFT code.", "As the Fermi level rises through the gap, the defect's charge goes from +3 to +2, then +1, then 0. (+3/+2) lies 0.17 eV above the valence-band top and 2.18 eV below the conduction-band bottom. (+2/+1) lies 1.10 eV above the valence-band top and 1.25 eV below the conduction-band bottom. (+1/0) lies 2.12 eV above the valence-band top and 0.23 eV below the conduction-band bottom. No negative state was found to be stable in the gap.", "Counting from the valence-band top, the study from r²SCAN+rVV10's energies, in the same gap, has (+3/+2) at 0.09 eV; (+2/+1) at 1.12 eV; (+1/0) at 2.24 eV.", "At a charge of +3, its nearest Sc (at first 2.50 Å away) moves by under 0.05 Å on average, and its nearest Sr (at first 2.93 Å away) moves about 0.4 Å outwards. At a charge of +2, with one unpaired electron and 57% of the atoms' spin on one Sc, its nearest Sc (at first 2.50 Å away) moves about 0.05 Å inwards, and its nearest Sr (at first 2.93 Å away) moves about 0.1 Å inwards. At a charge of +1, its nearest Sc (at first 2.50 Å away) moves about 0.1 Å inwards, and its nearest Sr (at first 2.93 Å away) moves about 0.35 Å inwards. At a charge of 0, with one unpaired electron and 71% of the atoms' spin on two Sc, its nearest Sc (at first 2.50 Å away) moves about 0.05 Å inwards, and its nearest Sr (at first 2.93 Å away) moves about 0.35 Å inwards.", "That near the valence-band top, and at so high a charge, (+3/+2) may not lie in the gap at all, given the error of the correction for the cell's size.", "The remaining notes are on the crystal's structure and ground state.", "The crystal lies 33 meV per atom above another structure of this formula, one built by analogy with a form of Sr₃InP₃, in space group Pnma."]}, "run_times": {"this_property": ["Our DFT code, r²SCAN single point (28 atoms, 18 k-points): 25 s on 4 vCPUs (Intel Xeon).", "Our DFT code, r²SCAN single point (28 atoms, 48 k-points): 15 s on 16 vCPUs (AMD EPYC).", "Our DFT code, r²SCAN single point with band energies, 4 runs (28 atoms): from 14 s (18 k-points, bands at 24 k-points) to 28 s (18 k-points, bands at 58 k-points) on 16 vCPUs, summing to 77 s.", "Our DFT code, HSE06 single point with band energies (28 atoms, 12 k-points, bands at 3 k-points): 4.4 min on 32 vCPUs (Intel Xeon).", "Our DFT code, r²SCAN DFPT Γ-point phonons, permittivity and Born charges with their ground state (28 atoms, 18 k-points, further k-points of its own for the field's response): 5.0 min on 16 vCPUs (Intel Xeon).", "pydefect, finite-size charge corrections, 18 runs: 2 s each on 4 vCPUs, summing to 36 s.", "Its runs, timed or not, include those on the perfect crystal, and the semilocal search for the defect's structures."]}}